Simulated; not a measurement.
{"formula": "K2Sc2PaSe6", "space_group": "C2/m", "property": "effective masses", "method": {"name": "r²SCAN+rVV10 without spin–orbit coupling or phonons, as the bare bands' conductivity masses, averaged over each edge's carriers at 300 K", "program": "The DFT code and BoltzTraP2 26.3.1", "known_error": "We have no test on magnets or on bands as narrow as its holes', whose masses depend strongly on the functional, and whose real carriers often hop as small polarons."}, "notes": ["A carrier's mass is the harmonic mean over directions.", "The distance to the next band is the least at one k-point, among the states within 0.1 eV of the edge.", "A density-of-states mass is that of one band with both spins which would hold as many carriers.", "The moments are held in their order, which a real crystal may have lost at 300 K. Another order, even of nearly the same energy, can halve or double a heavy mass.", "Values are capped at 50 mₑ. A heavier mass is only rough, and the interpolation's noise can make it far too light.", "In reality an actinide's 5f bands are much changed by spin–orbit coupling and by correlation, which are left out, so the figures for any edge that is made of them are only a rough guide.", "Coordinates of k are in the reciprocal axes of the conventional cell.", "The remaining notes are on the crystal's structure and ground state.", "Few compounds of Pa have been made, so a missing competing phase is likelier than usual.", "A partly filled 5f shell has several states in r²SCAN, and a calculation can end in one that is up to 0.1 eV per atom above the lowest, with another gap and another ranking of the magnetic orders.", "r²SCAN puts the filled 5f levels of protactinium too high and the empty ones too low, so the real gap may be much wider than r²SCAN's.", "With spin–orbit coupling a gap in r²SCAN+rVV10 is usually too narrow, so it needn't be nearer the real one than the gap without.", "r²SCAN+rVV10 can choose the wrong magnetic order, or give one to a crystal that really has none."], "caution": "Some of these results are doubtful; see the notes after them.", "structure": {"cell": {"a": 6.918, "b": 12.065, "c": 8.018, "beta": 106.49}, "sites": [["K", "4g", 0, 0.164, 0], ["Sc", "4h", 0, 0.3331, 0.5], ["Pa", "2c", 0, 0, 0.5], ["Se", "4i", 0.2825, 0, 0.3007], ["Se", "8j", 0.2378, 0.1728, 0.6986]], "relaxed_in": "r²SCAN+rVV10", "starting_structure": "a calculated one from the Alexandria database"}, "values": {"electron_mass_mₑ": 1.4, "electron_masses_by_direction_mₑ": {"at 9° from a": 1.0, "along b": 1.5, "at 9° from the normal to the ab plane": 1.9}, "electron_density_of_states_mass_mₑ": 1.8, "effective_density_of_conduction_states_at_300_K_per_cm3": 5.9e+19, "conduction_bottom_at": "zone-boundary point k = (0.5, 0.5, −0.5)", "distance_to_the_next_conduction_band_of_its_spin_eV": 0.07, "distance_to_the_conduction_bottom_of_the_other_spin_eV": 0.08, "hole_mass_mₑ": "over 50", "hole_masses_by_direction_mₑ": {"at 2° from a": 36, "along b": "over 50", "at 2° from the normal to the ab plane": "over 50"}, "hole_density_of_states_mass_mₑ": 13, "effective_density_of_valence_states_at_300_K_per_cm3": 1.2e+21, "valence_top_at": "Γ", "distance_to_the_next_valence_band_of_its_spin_eV": 1.71, "distance_to_the_valence_top_of_the_other_spin_eV": 1.61}, "ground_state": {"method": "r²SCAN+rVV10", "program": "dft", "energy_above_hull_meV_per_atom": 7, "magnetic_order": "ferromagnetic", "kind_of_order_is_decided_in_this_method": false}, "notes_on_the_results": {"notes": ["Holes, whose edge lies at Γ: 35.6 mₑ at 2° from a, 67 along b and 280 at 2° from the normal to the ab plane, with a harmonic mean of 64. Their density-of-states mass, that of one band with both spins which would hold as many carriers as all their valleys do, is 13.1 mₑ. At the edge's own wavevector, the next band of its spin lies 1.71 eV lower. Among the states within 0.1 eV of the edge, that vertical distance is no smaller. The other spin's edge lies about 1.61 eV lower.", "HSE06 puts the valence top at zone-boundary point k = (0, 1, 0), so the holes' masses may differ from these.", "The gap of these bands, 0.43 eV, is well under HSE06's, 1.83, so their edges may be other states than the real ones, or have other shapes.", "The remaining notes are on the crystal's structure and ground state.", "The ground state's moments on protactinium are the spins alone, without the orbital moments that spin–orbit coupling brings. The real moments on protactinium, and their order, may be quite different, or they may vanish.", "The magnetic order is undecided, since the lowest states are too close to rank with confidence."]}, "run_times": {"this_property": ["r²SCAN+rVV10 single point with band energies, 6 runs (11 atoms, 160 k-points, spin-polarised): from 15 s (bands at 55 k-points) to 87 s (bands at 320 k-points) on 16 vCPUs, summing to 3.6 min.", "BoltzTraP2, band interpolation and Boltzmann transport (11 atoms, 7 bands, 572 irreducible k-points): 26 s on 4 vCPUs (AMD EPYC).", "Together these used 59 vCPU-minutes."]}}